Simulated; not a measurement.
{"formula": "Gd3Cu3Sb4", "space_group": "I-43d", "property": "piezoelectric response", "method": {"name": "r²SCAN, from the Berry phases and stresses of strained cells, the Born charges and the vibrations at Γ, at 0 K, with those charges from Berry phases, and with the electronic permittivity in PBEsol, in its magnetic order and averaged over that order's domains", "program": "dft", "known_error": "In our tests of r²SCAN on three crystals like wurtzite, d₃₃ was 2 to 20% from the measured one, and a soft crystal's coefficients, or those whose electrons' and atoms' parts largely cancel, can be much further off; none of those tests was on a magnet."}, "notes": ["The coefficients are the independent ones of one structural domain, in Voigt's notation, with x along a and y in the plane of a and b. e is for a held strain, and d for a free crystal. Both change sign in the inverted crystal.", "The values leave out spin–orbit coupling.", "The remaining notes are on the crystal's structure and ground state.", "r²SCAN can choose the wrong magnetic order, or give one to a crystal that really has none."], "caution": "Some of these results are doubtful; see the notes after them.", "values": {"largest_longitudinal_e_C_per_m2": null, "largest_longitudinal_d_pC_per_N": null, "largest_shear_d_pC_per_N": null, "size_of_hydrostatic_d_pC_per_N": null, "largest_longitudinal_g_mV_m_per_N": null, "largest_thickness_coupling_k2_percent": null, "largest_shear_thickness_coupling_k2_percent": null, "largest_clamped_film_e31f_C_per_m2": null, "largest_harvesting_figure_GPa": null, "e_C_per_m2": null, "d_pC_per_N": null}, "structure": {"cell": {"a": 9.616}, "sites": [["Gd", "12a", 0.375, 0, 0.25], ["Cu", "12b", 0.875, 0, 0.25], ["Sb", "16c", 0.0784, 0.0784, 0.0784]], "relaxed_in": "r²SCAN", "starting_structure": "a calculated one from the Materials Project"}, "ground_state": {"method": "r²SCAN", "program": "dft", "energy_above_hull_meV_per_atom": 0, "magnetic_order": "ferrimagnetic", "kind_of_order_is_decided_in_this_method": false}, "notes_on_the_results": {"notes": ["Those differ slightly, which adds to the error of any difference between the runs, and can by itself fail a check.", "Perturbation theory here doesn't take r²SCAN with spin, so the electronic permittivity, on which k² and g rest in part, is PBEsol's. HSE06 gave no electronic permittivity. The response to a field didn't converge with the k-points of our usual mesh, and no finer one was run. So PBEsol stood in for HSE06. In our tests PBEsol+U's value was 8 to 34% above HSE06's in seven magnets, and 81% in one with a narrow gap, so it doesn't compare well with another crystal's in HSE06.", "The numbers that follow are only as calculated, and are too unsure to count as results. In PBEsol the least direct gap is only 0.21 eV, under our limit of 0.3 eV, below which the response to a field may not be converged.", "Piezoelectric stress coefficient: e₁₄ = −0.66 C/m². Strain coefficient, for a free crystal, as calculated but too unsure to count: d₁₄ = −12.3 pC/N.", "Elastic constants, with the atoms free and no field: C₁₁ = 153, C₁₂ = 44.2 and C₄₄ = 53.4 GPa.", "The longitudinal e is largest in size along [111], at −0.76 C/m². Of that, −0.09 comes from the electrons with the atoms held, and −0.67 from the atoms' shifts, to which the vibration at 126 cm⁻¹ (55% Gd and 36% Sb, by kinetic energy) gives −0.47.", "A plate's most nearly longitudinal thickness vibration has a coupling k² of up to 1.1%, with the plate's normal along [111]. Along it, the static permittivity with the cell held is 38.2, and the stiffness against stretching is 152 GPa. A shear thickness vibration's k² is up to 2.3%, with the normal along [110]. Its motion is along (x, y, z) = (0.00, 0.00, 1.00), with an e of 0.66 C/m² in size and a stiffness at zero field of 53.4 GPa. The static permittivity along that normal is 38.2.", "In a film that its substrate holds in the plane, the transverse coefficient e₃₁,f, which is the charge on its faces for a stretch in the plane, is up to 0.70 C/m² in size, with the film's normal along (x, y, z) = (0.38, 0.38, 0.84). With that normal, e₃₁,f is +0.70 C/m² for a stretch along (x, y, z) = (0.71, −0.71, 0.00), against +0.07 for one across that. Of the +0.70, +0.09 comes from the electrons with the atoms held, and +0.61 from the atoms' shifts, to which the vibration at 126 cm⁻¹ (55% Gd and 36% Sb, by kinetic energy) gives +0.43. The harvesting figure e₃₁,f²/ε is up to 1.4 GPa, with the normal along (x, y, z) = (0.38, 0.38, 0.84), where the film's relative permittivity is 38.7.", "In size, the largest longitudinal d is 7.1 pC/N, along [111]. The largest voltage coefficient g of a plate with electrodes on its faces, which is d over the free crystal's permittivity, both along its normal, is 20.5 mV m/N, along [111]. The largest shear coefficient of any cut is 12.3 pC/N in size, with the field along [001], and the shear in the plane normal to the field. The crystal isn't polar, so an equal pressure on all sides gives no polarisation.", "A run warned that its k-mesh is coarse for the Berry phase, since the states at two neighbouring points overlap by only 0.76. So e and the figures that follow from it may be off, by an amount that we haven't tested.", "A comparison in PBEsol, on the crystal relaxed again, gave no result. In PBEsol the least direct gap is only 0.26 eV, under our limit of 0.3 eV, below which the response to a field may not be converged. That relaxation, and any run in PBEsol with phonons or Berry phases, count in this record's times, but not in its values.", "The remaining notes are on the crystal's structure and ground state.", "The magnetic order is undecided, since the lowest states are too close to rank with confidence.", "The ground state's band edges weren't searched for again with spin–orbit coupling, so its gap with that may be too wide.", "In r²SCAN, a gap as narrow as this crystal's is often half the real one, or less."]}, "run_times": {"this_property": ["r²SCAN finite-difference Γ-point phonons with their ground state (20 atoms, 5×5×5 k-mesh, spin-polarised): 22 min on 16 vCPUs (AMD EPYC).", "r²SCAN single point with Berry-phase polarisation, 22 runs (20 atoms, spin-polarised): from 33 s to 3.9 min (both of those: 6×6×6 k-mesh) on 16 vCPUs, summing to 44 min.", "HSE06 single point (20 atoms, 3×3×3 k-mesh, spin-polarised): 3.0 min on 16 vCPUs (Intel Xeon).", "HSE06 DFPT permittivity and Born charges with their ground state, with its SCF unconverged (20 atoms, 3×3×3 k-mesh, spin-polarised): 4.6 min on 32 vCPUs (Intel Xeon).", "HSE06 DFPT permittivity and Born charges with their ground state (20 atoms, 3×3×3 k-mesh, spin-polarised): 1.8 h on 32 vCPUs (Intel Xeon).", "PBEsol single point, 4 runs (20 atoms, spin-polarised): from 23 s (3×3×3 k-mesh) to 76 s (128 k-points) on 4 vCPUs (AMD EPYC), summing to 3.5 min.", "PBEsol single point with band energies, 6 runs (20 atoms, 5×5×5 k-mesh, spin-polarised): from 27 s (bands at 4 k-points) to 64 s (bands at 65 k-points) on 16 vCPUs, summing to 4.3 min.", "PBEsol DFPT permittivity and Born charges with their ground state, with its SCF unconverged (20 atoms, 5×5×5 k-mesh, spin-polarised): 15 min on 32 vCPUs (Intel Xeon).", "PBEsol DFPT permittivity and Born charges with their ground state (20 atoms, 5×5×5 k-mesh, 10×10×10 k-mesh for the field's response in a reduced basis, spin-polarised): 15 min on 32 vCPUs (AMD EPYC).", "PBEsol DFPT permittivity and Born charges with their ground state (20 atoms, 7×7×7 k-mesh, further k-points of its own for the field's response, spin-polarised): 5.8 min on 16 vCPUs (AMD EPYC).", "PBEsol relaxation (20 atoms, 4×4×4 k-mesh, spin-polarised, 5 steps): 31 s on 16 vCPUs (AMD EPYC).", "Together these used 97 vCPU-hours."]}}